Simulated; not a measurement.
{"formula": "Fe2VSe3", "space_group": "P2_1/m", "property": "band gap", "method": {"name": "HSE06, without phonons or spin–orbit coupling", "program": "dft", "known_error": "In our tests on 44 magnetic insulators of 3d metals, HSE06 missed the measured gap, mostly an edge of absorption, by 0.7 eV on average, and was usually too wide."}, "notes": ["Whether the gap is direct is judged in the zone of the magnetic cell, which is twice as large as the crystal's primitive cell and folds its bands.", "HSE06 can open a false gap in a magnetic chalcogenide, pnictide or intermetallic compound of V, Cr, Fe, Co or Ni that is really a metal, or make a real gap far too wide: in one of our tests three times the measured one.", "The remaining notes are on the crystal's structure and ground state.", "r²SCAN's large moments can open a gap in a chalcogenide or pnictide of Fe, Co or Ni that is really a metal, as FeSe is, though a real gap may also be over twice as wide.", "r²SCAN+rVV10 can choose the wrong magnetic order, or give one to a crystal that really has none.", "r²SCAN puts the magnetic metals Cr, Fe and Co too low in energy beside many of their compounds, so this crystal's energy above the hull may be too high."], "caution": "The crystal's structure or ground state is in some doubt; see the notes after the results.", "structure": {"cell": {"a": 7.163, "b": 3.6, "c": 9.548, "beta": 100.42}, "sites": [["Fe", "2e", 0.0542, 0.25, 0.435], ["Fe", "2e", 0.616, 0.25, 0.0899], ["V", "2e", 0.2272, 0.25, 0.7106], ["Se", "2e", 0.5701, 0.25, 0.8323], ["Se", "2e", 0.7122, 0.25, 0.4768], ["Se", "2e", 0.9476, 0.25, 0.1756]], "relaxed_in": "r²SCAN+rVV10", "starting_structure": "a calculated one from the Alexandria database"}, "values": {"band_gap_eV": 0.55, "gap_type": "indirect", "least_direct_gap_eV": 0.63}, "ground_state": {"method": "r²SCAN+rVV10", "program": "dft", "energy_above_hull_meV_per_atom": 41, "band_gap_eV": 0.23, "magnetic_order": "antiferromagnetic"}, "notes_on_the_results": {"notes": ["The remaining notes are on the crystal's structure and ground state.", "Against the structure on which the magnetic orders were first compared, the lowest one's relaxation strains the crystal by up to 2.4% and shifts atoms by up to 0.13 Å."]}, "run_times": {"this_property": ["HSE06 single point with band energies, 3 runs (24 atoms, 18 k-points, spin-polarised): from 62 s to 2.4 min (both of those: bands at 8 k-points) on 32 vCPUs (AMD EPYC), summing to 4.7 min.", "PBEsol+U single point, 4 runs (24 atoms, 8 k-points, spin-polarised): 21 to 34 s each on 4 vCPUs (AMD EPYC), summing to 1.8 min.", "PBEsol+U search for the lowest filling of the orbitals (24 atoms, 8 k-points, spin-polarised, light settings): 2.5 min on 16 vCPUs (AMD EPYC).", "Together these used 3.3 vCPU-hours."]}}